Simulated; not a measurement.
{"formula": "LiCuVO4", "space_group": "Imma", "property": "effective masses", "method": {"name": "r²SCAN without spin–orbit coupling or phonons, as the bare bands' conductivity masses, averaged over each edge's carriers at 300 K", "program": "The DFT code and BoltzTraP2 26.3.1", "known_error": "We have no test on magnets or on bands as narrow as its electrons' and holes', whose masses depend strongly on the functional, and whose real carriers often hop as small polarons."}, "notes": ["A carrier's mass is the harmonic mean over directions.", "The distance to the next band is the least at one k-point, among the states within 0.1 eV of the edge.", "The masses are averaged over magnetic domains.", "The moments are held in their order, which a real crystal may have lost at 300 K. Another order, even of nearly the same energy, can halve or double a heavy mass.", "Values are capped at 50 mₑ. A heavier mass is only rough, and the interpolation's noise can make it far too light.", "The remaining notes are on the crystal's structure and ground state.", "r²SCAN can choose the wrong magnetic order, or give one to a crystal that really has none."], "caution": "Some of these results are doubtful; see the notes after them.", "values": {"electron_mass_mₑ": 10, "electron_masses_by_direction_mₑ": {"along b": 3.7, "along a": "over 50", "along c": "over 50"}, "electron_density_of_states_mass_mₑ": 14, "effective_density_of_conduction_states_at_300_K_per_cm3": 1.4e+21, "distance_to_the_next_conduction_band_of_its_spin_eV": 0.01, "hole_mass_mₑ": 3.2, "hole_masses_by_direction_mₑ": {"along c": 2.3, "along a": 3.2, "along b": 5.3}, "hole_density_of_states_mass_mₑ": 2.9, "effective_density_of_valence_states_at_300_K_per_cm3": 1.2e+20, "distance_to_the_next_valence_band_of_its_spin_eV": 0.28}, "structure": {"cell": {"a": 5.739, "b": 5.638, "c": 8.763}, "sites": [["Li", "4a", 0, 0, 0], ["Cu", "4c", 0.25, 0.25, 0.25], ["V", "4e", 0, 0.25, 0.6336], ["O", "8h", 0, 0.0134, 0.251], ["O", "8i", 0.2363, 0.25, 0.5231]], "relaxed_in": "r²SCAN", "starting_structure": "a calculated one from the Materials Project"}, "ground_state": {"method": "r²SCAN", "program": "dft", "energy_above_hull_meV_per_atom": 5, "magnetic_order": "antiferromagnetic"}, "notes_on_the_results": {"notes": ["Electrons: 3.73 mₑ along b, 100 along a and 110 along c, with a harmonic mean of 10.5. Their density-of-states mass, with all bands and valleys, is 14.4 mₑ. At the edge's own wavevector, the next band of its spin lies 0.04 eV higher. Among the states within 0.1 eV of the edge, that vertical distance falls to about 0.01 eV.", "HSE06 puts a band edge in another valley, so the masses may differ from these.", "The gap of these bands, 1.08 eV, is well under HSE06's, 3.32, but HSE06 can overstate the gaps of such compounds, so either may be the nearer.", "The magnetic cell is twice as large as the crystal's primitive cell. That folds the bands, so the next band can be the same one, brought from another wavevector.", "The remaining notes are on the crystal's structure and ground state.", "The crystal's relaxation moved far from the starting structure.", "Learned potentials relaxed some other structures of this formula and put them higher, and DFT didn't calculate them, so one may still be lower.", "Without a U, the gap in r²SCAN of a compound with moments on an open d shell can be several times too narrow."]}, "run_times": {"this_property": ["r²SCAN single point with band energies, 5 runs (28 atoms, 192 k-points, spin-polarised): from 40 s (bands at 6 k-points) to 2.2 min (bands at 320 k-points) on 16 vCPUs (AMD EPYC), summing to 8.4 min.", "BoltzTraP2, band interpolation and Boltzmann transport (28 atoms, 10 bands, 305 irreducible k-points): 10 s on 4 vCPUs (AMD EPYC).", "Together these used 2.2 vCPU-hours."]}}